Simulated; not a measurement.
{"formula": "BeZnSi2As4", "space_group": "I-4", "property": "point defect", "of": {"defect": "Zn on Be's site"}, "method": {"name": "DD-RSH-CAM supercell at one k-point, with the atoms held where r²SCAN left them after a search in PBEsol, and corrected for its size", "program": "VASP 6.6.1, with our DFT code for the band gap and the permittivities, and pydefect 0.10.1 for the correction", "known_error": "This sort of defect wasn't checked systematically, but donors' levels deeper than 0.1 eV were 0.4 eV from measured ones on average, and anion vacancies' 0.2 eV."}, "notes": ["Charges from +2 to −2 were calculated, in a supercell of 48 atoms whose images lie 10.2 Å apart. There, at one mean-value k-point, away from Γ, VASP relaxed 15 defect structures with PBEsol, and then, with r²SCAN, the best at each charge that the defect held. A relaxation stops, often at its first step in the second functional, once it is predicted to gain under 4 meV more in the first or 8 meV in the second, and that gain is counted. One that runs out of steps may have up to 50 meV left. The size correction (after Kumagai and Oba) uses a static permittivity of 11.5 to 11.7 by axis.", "An electron that might trap itself beside it wasn't sought. Only the nearest neighbours are listed, so longer bonds may be left out.", "The remaining notes are on the crystal's structure and ground state.", "The gap in r²SCAN is typically 20 to 30% too narrow, by our tests."], "values": {"host_band_gap_eV": 1.76, "stable_charges": [0], "transition_levels": []}, "structure": {"cell": {"a": 5.464, "c": 10.814}, "sites": [["Be", "2a", 0, 0, 0], ["Zn", "2c", 0, 0.5, 0.25], ["Si", "2b", 0, 0, 0.5], ["Si", "2d", 0, 0.5, 0.75], ["As", "8g", 0.2374, 0.248, 0.8802]], "relaxed_in": "r²SCAN", "starting_structure": "a calculated one from the Open Quantum Materials Database"}, "ground_state": {"method": "r²SCAN", "program": "our DFT code", "energy_above_hull_meV_per_atom": 10, "magnetic_order": "none"}, "notes_on_the_results": {"notes": ["VASP then ran DD-RSH-CAM on one of the defect's structures and on the perfect cell, with the atoms held. Those are the states that were stable in r²SCAN or might become so, and the hybrid hasn't tested any other charge. The valence-band top is the perfect cell's highest level, moved by r²SCAN's step from its k-point to the true top, and the gap of 1.8 eV is DD-RSH-CAM's by our DFT code. DD-RSH-CAM's share of exact exchange falls from 100% at short range to 10% at long range, which is the inverse of the crystal's electronic permittivity, and is half way between at 0.4 Å.", "The defect is neutral at every Fermi level, with no level found in the gap. No positive state was found to be stable in the gap. No negative state was found to be stable in the gap.", "Counting from the valence-band top, the study from r²SCAN's energies, in HSE06's gap of 1.8 eV, has no level in the gap.", "At a charge of 0, it has 4 As at 2.43 Å, where Be had 4 As at 2.28 Å."]}, "run_times": {"this_property": ["Our DFT code, r²SCAN DFPT permittivity and Born charges with their ground state (8 atoms, 128 k-points, 432-point k-mesh for the density and further k-points of its own for the field's response): 45 s on 16 vCPUs (AMD EPYC).", "Our DFT code, RPA@r²SCAN dielectric matrix at one q-point with its ground state (8 atoms, 4 k-points, 673 empty bands, 150 eV screening cutoff): 11 s on 16 vCPUs (AMD EPYC).", "Our DFT code, DD-RSH-CAM single point (8 atoms, 5×5×5 k-mesh): 71 s on 16 vCPUs (AMD EPYC).", "Our DFT code, DD-RSH-CAM's screened stand-in single point with band energies (8 atoms, 5×5×5 k-mesh, bands at 4 k-points): 2.1 min on 16 vCPUs (AMD EPYC).", "Our DFT code, r²SCAN single point (8 atoms, 75 k-points): 8 s on 4 vCPUs (AMD EPYC).", "Our DFT code, HSE06 single point with band energies (8 atoms, 5×5×5 k-mesh, bands at 4 k-points): 80 s on 16 vCPUs (AMD EPYC).", "Our DFT code, r²SCAN single point with band energies (8 atoms, 128 k-points, bands at 4 k-points): 11 s on 4 vCPUs (AMD EPYC).", "Our DFT code, r²SCAN DFPT Γ-point phonons, permittivity and Born charges with their ground state (8 atoms, 128 k-points, 432-point k-mesh for the density and further k-points of its own for the field's response): 55 s on 16 vCPUs (AMD EPYC).", "pydefect, finite-size charge corrections, 12 runs: 2 to 4 s each on 4 vCPUs (AMD EPYC), summing to 29 s.", "Its runs, timed or not, include those on the perfect crystal, and the semilocal search for the defect's structures."]}}